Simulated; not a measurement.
{"material": "AlN with Si on 4.17% of the cation sites and C on 4.17% of the anion sites, stress-free", "wanted": "its permittivity, stiffness and piezoelectric constants", "series": ["AlN with n Si on cation sites and n C on anion sites, in a cell of 48 formula units, stress-free: the number n changes", "Wurtzites with 2 Si on cation sites and 2 C on anion sites, in a cell of 48 formula units, stress-free: the host changes", "AlN with 2 X on cation sites and 2 C on anion sites, in a cell of 48 formula units, stress-free: the element X changes"], "method": "Plane-wave PAW DFT in our DFT code, at 0 K, in a neutral periodic cell of 48 formula units, Al46Si2C2N46, with a smooth cutoff centred at 570 eV (510 in HSE06). Structures were searched with the learned potential PET-MAD, and relaxed on the forces of r²SCAN+rVV10. The cations are in one fixed quasi-random arrangement. Vacancies and guest anions are on the lowest sites that a search of the stress-free phase found. The cell's a and c are relaxed, and it keeps its hexagonal shape. Values in r²SCAN, PBEsol, LDA and HSE06 are each relaxed again in that functional, on its own lattice. Gaps are between the last filled and the first empty level on four k-points that include Γ, after a search for lower electronic states. Optical permittivities and Born charges are by perturbation theory, on k-points that our DFT code refines. The ions' harmonic response, the stiffness and the Berry phases are by finite differences on the k-point (¼, ¼, ¼), and in HSE06 on those four points.", "definitions": "Permittivities are relative and at fixed strain, stiffnesses are at fixed field, and piezoelectric constants are the proper ones. All are those of one domain, with no part from moving walls, hopping defects or a change of phase. Axis 3 is c, from a cation to the anion that it bonds along c, and the tensors are averaged about it. d33f = e33/C33 and e31f = e31 − e33·C13/C33 are a clamped film's, kt² = e33²/(e33² + ε₀·ε33·C33), and the sound speed is the longitudinal one at open circuit. The effective polar frequency is that at which one vibration with all the Born charges' strength would give the ions' part of the permittivity. The shifts are means along axis 3, for a field or a strain along it, and linearity is tested only there. Coordinations are Hoppe's effective ones.", "known_errors": ["Mean errors of r²SCAN+rVV10 against measurements at room temperature, with marks that were set beforehand: undoped wurtzites' stiffness, 5% on 15 values (mark 10%); undoped wurtzites' piezoelectric constants, 17% on 6 values (mark 20%); undoped wurtzites' static permittivity, 8% on 5 values (mark 15%); AlScN's stiffness, 5% on 14 values (mark 10%) and 8% on 6 changes with doping (mark 50%); AlScN's piezoelectric constants e, 10% on 11 values (mark 20%) and 22% on 2 changes with doping (mark 50%); AlScN's piezoelectric constants d, 13% on 7 values (mark 30%); d33 in wurtzite alloys other than AlScN, 57% on 4 values (mark 30%), which misses; their gain in d33, 37% on 6 changes with doping (mark 50%); AlN alloys' coupling, 36% on 7 values (mark 30%) and 65% on 2 changes with doping (mark 50%), which misses; AlN alloys' sound speed, 6% on 5 values (mark 7%) and 20% on 3 changes with doping (mark 50%); AlN alloys' static permittivity, 19% on 8 values (mark 20%); wurtzites' optical permittivity, 12% on 11 values (mark 10%) and 37% on 5 changes with doping (mark 50%), which misses.", "For AlN and its alloys alone, the sizes were off by these amounts: static permittivity −35 to +15% (9 values); constants e −13 to +24% (14 values); constants d −22 to +28% (9 values); coupling −4 to +94% (7 values); stiffness −16 to +14% (19 values); optical permittivity −6 to −3% (3 values).", "Most alloys' measured values are films' or resonators', and laboratories differ by up to about half, so that error may not all be the method's. Strained films, GaN's piezoelectric constants and hosts other than AlN, GaN and ZnO weren't checked against measurements.", "Against denser k-meshes, in three alloys, the semilocal permittivities, stiffnesses and e33 moved by 0.2% at most, and the shears' e by under 2%.", "In 8 polar cells VASP, along our DFT code's patterns of shifts, differed on average by 12.6% in the ions' part of ε33, 1.2% in e33 and 0.3% in C33.", "In 12 nitride alloys, the standard deviation between two or three quasi-random arrangements was 0 to 8% in e33, 1 to 12% in d33f and 0 to 5% in ε33."], "phases": {"wurtzite": {"static_permittivity_33": {"r²SCAN+rVV10": 9.39, "r²SCAN": 9.41, "PBEsol": 10.06, "LDA": 9.79, "HSE06": 9.39}, "static_permittivity_11": {"r²SCAN+rVV10": 7.92, "r²SCAN": 7.94, "PBEsol": 8.44, "LDA": 8.24, "HSE06": 7.89}, "optical_permittivity_33": {"r²SCAN+rVV10": 4.48, "r²SCAN": 4.47, "PBEsol": 4.88, "LDA": 4.78, "HSE06": 4.41}, "optical_permittivity_11": {"r²SCAN+rVV10": 4.29, "r²SCAN": 4.27, "PBEsol": 4.65, "LDA": 4.55, "HSE06": 4.22}, "e33_C_per_m2": {"r²SCAN+rVV10": 1.52, "r²SCAN": 1.47, "PBEsol": 1.6, "LDA": 1.66, "HSE06": 1.54}, "e31_C_per_m2": {"r²SCAN+rVV10": -0.59, "r²SCAN": -0.57, "PBEsol": -0.63, "LDA": -0.66, "HSE06": -0.6}, "e15_C_per_m2": {"r²SCAN+rVV10": -0.3, "r²SCAN": -0.29, "PBEsol": -0.33, "LDA": -0.35, "HSE06": -0.31}, "d33_pm_per_V": {"r²SCAN+rVV10": 5.1, "r²SCAN": 4.9, "PBEsol": 6.0, "LDA": 5.9, "HSE06": 5.3}, "d31_pm_per_V": {"r²SCAN+rVV10": -2.1, "r²SCAN": -2.0, "PBEsol": -2.5, "LDA": -2.4, "HSE06": -2.1}, "d15_pm_per_V": {"r²SCAN+rVV10": -2.5, "r²SCAN": -2.3, "PBEsol": -3.0, "LDA": -3.0, "HSE06": -2.5}, "d33f_pm_per_V": {"r²SCAN+rVV10": 3.94, "r²SCAN": 3.83, "PBEsol": 4.52, "LDA": 4.47, "HSE06": 4.05}, "e31f_C_per_m2": {"r²SCAN+rVV10": -1.01, "r²SCAN": -0.97, "PBEsol": -1.11, "LDA": -1.16, "HSE06": -1.04}, "thickness_coupling_kt2_percent": {"r²SCAN+rVV10": 6.7, "r²SCAN": 6.3, "PBEsol": 7.5, "LDA": 7.9, "HSE06": 7.0}, "C33_GPa": {"r²SCAN+rVV10": 384, "r²SCAN": 384, "PBEsol": 354, "LDA": 371, "HSE06": 381}, "C11_GPa": {"r²SCAN+rVV10": 410, "r²SCAN": 408, "PBEsol": 379, "LDA": 397, "HSE06": 408}, "C12_GPa": {"r²SCAN+rVV10": 139, "r²SCAN": 137, "PBEsol": 135, "LDA": 143, "HSE06": 140}, "C13_GPa": {"r²SCAN+rVV10": 106, "r²SCAN": 104, "PBEsol": 106, "LDA": 111, "HSE06": 109}, "C44_GPa": {"r²SCAN+rVV10": 123, "r²SCAN": 124, "PBEsol": 112, "LDA": 116, "HSE06": 123}, "sound_speed_along_c_km_per_s": {"r²SCAN+rVV10": 11.21, "r²SCAN": 11.2, "PBEsol": 10.85, "LDA": 10.99, "HSE06": 11.18}, "gap_eV": {"r²SCAN+rVV10": 4.39, "r²SCAN": 4.4, "PBEsol": 3.69, "LDA": 3.97, "HSE06": 5.08}, "lattice_constants_A": {"r²SCAN+rVV10": [3.104, 4.974], "r²SCAN": [3.107, 4.98], "PBEsol": [3.113, 4.984], "LDA": [3.089, 4.946], "HSE06": [3.105, 4.969]}, "what_explains_them_in_r²SCAN+rVV10": {"c_over_a": 1.603, "mean_u": 0.3817, "least_and_most_buckling_of_a_column_A": [0.55, 0.65], "volume_per_cation_site_A3": 20.75, "density_g_per_cm3": 3.277, "by_element": {"Al": {"coordination": 4.0, "bond_A": 1.893, "bader_charge_e": 2.5, "born_charge_11_33_e": [2.53, 2.7], "shift_against_N_pm_per_MV_per_cm": 0.21, "shift_against_N_pm_per_percent_of_strain": 0.93}, "Si": {"coordination": 4.0, "bond_A": 1.798, "bader_charge_e": 3.09, "born_charge_11_33_e": [2.98, 2.9], "shift_against_N_pm_per_MV_per_cm": 0.16, "shift_against_N_pm_per_percent_of_strain": 0.44}, "N": {"coordination": 4.0, "bond_A": 1.888, "bader_charge_e": -2.5, "born_charge_11_33_e": [-2.55, -2.71]}, "C": {"coordination": 3.8, "bond_A": 1.883, "bader_charge_e": -3.05, "born_charge_11_33_e": [-2.6, -2.65], "shift_against_N_pm_per_MV_per_cm": -0.04, "shift_against_N_pm_per_percent_of_strain": -0.53}}, "vacancies'_and_guest_anions'_sites": [{"what": "C", "bonded_sites": ["Al", "Al", "Al", "Si"], "nearest_dopant_A": 1.9}, {"what": "C", "bonded_sites": ["Al", "Al", "Al", "Si"], "nearest_dopant_A": 1.9}], "effective_polar_frequency_11_33_per_cm": [681, 622], "ions'_part_of_the_permittivity_33": {"linear": 4.91, "between fields of ±1 MV/cm": 4.91}, "with_the_ions_clamped": {"e33_C_per_m2": -0.44, "C33_GPa": 476}, "ions'_part_of_e33_C_per_m2": {"linear": 1.96, "between strains of ±0.5%": 1.96}}}}, "changes": {"from": "AlN, stress-free", "the wurtzite phase's static permittivity along c": {"r²SCAN+rVV10": 0.24, "r²SCAN": 0.24, "PBEsol": 0.27, "LDA": 0.26, "HSE06": 0.24, "methods_agree_on_the_sign": "yes"}, "the wurtzite phase's e33, in C/m²": {"r²SCAN+rVV10": 0.01, "r²SCAN": 0.01, "PBEsol": 0.01, "LDA": 0.02, "HSE06": 0.01, "methods_agree_on_the_sign": "too close to tell"}, "the wurtzite phase's d33 with its plane clamped, in pm/V": {"r²SCAN+rVV10": 0.02, "r²SCAN": 0.02, "PBEsol": 0.04, "LDA": 0.04, "HSE06": 0.03, "methods_agree_on_the_sign": "too close to tell"}, "the wurtzite phase's thickness coupling kt², in %": {"r²SCAN+rVV10": -0.1, "r²SCAN": -0.1, "PBEsol": -0.1, "LDA": 0.0, "HSE06": -0.1, "methods_agree_on_the_sign": "too close to tell"}, "the wurtzite phase's C33, in GPa": {"r²SCAN+rVV10": 0, "r²SCAN": 0, "PBEsol": 0, "LDA": 0, "HSE06": 0, "methods_agree_on_the_sign": "too close to tell"}}, "r²SCAN+rVV10_structure_of_the_wurtzite_phase": {"cell_A": [[9.311, 0.0, 0.0], [0.0, 10.752, 0.0], [0.0, 0.0, 9.948]], "fractional_positions": {"Al": "0.0002 0.9992 0.9983; 0.1669 0.2494 0.0008; 0.9990 0.1647 0.2501; 0.1667 0.4147 0.2506; 0.9996 0.0008 0.5010; 0.1652 0.2471 0.5006; 0.9992 0.1669 0.7514; 0.1668 0.4160 0.7508; 0.0004 0.4999 0.0006; 0.1673 0.7503 0.9974; 0.0017 0.6653 0.2507; 0.1684 0.9166 0.2498; 0.0011 0.4991 0.5009; 0.1679 0.7492 0.5018; 0.9996 0.6661 0.7508; 0.1655 0.9162 0.7439; 0.3338 0.9996 0.9976; 0.5002 0.2503 0.0007; 0.3339 0.1650 0.2493; 0.4986 0.4190 0.2505; 0.5022 0.2499 0.5014; 0.3341 0.1683 0.7498; 0.5007 0.4172 0.7513; 0.3330 0.5008 0.0004; 0.5004 0.7500 0.0007; 0.3317 0.6656 0.2511; 0.4992 0.9191 0.2501; 0.3330 0.4978 0.5014; 0.4962 0.7509 0.4928; 0.3341 0.6660 0.7486; 0.5018 0.9159 0.7470; 0.6653 0.9997 0.0004; 0.8332 0.2504 0.0007; 0.6673 0.1683 0.2505; 0.8356 0.4174 0.2515; 0.6676 0.0025 0.5014; 0.8335 0.2511 0.5011; 0.6673 0.1669 0.7514; 0.8330 0.4174 0.7509; 0.6668 0.5026 0.9999; 0.8312 0.7486 0.9997; 0.8312 0.9167 0.2498; 0.6668 0.4992 0.4995; 0.8361 0.7505 0.4991; 0.6662 0.6673 0.7478; 0.8329 0.9162 0.7511", "Si": "0.3323 0.0001 0.5015; 0.6655 0.6679 0.2517", "N": "0.9981 0.9981 0.1885; 0.1668 0.2480 0.1922; 0.9975 0.1679 0.4408; 0.1673 0.4134 0.4416; 0.9970 0.0013 0.6932; 0.1666 0.2491 0.6909; 0.9997 0.1671 0.9418; 0.1666 0.4161 0.9414; 0.0009 0.4991 0.1913; 0.1644 0.7493 0.1877; 0.0005 0.6649 0.4409; 0.0001 0.4993 0.6916; 0.1663 0.7476 0.6933; 0.9985 0.6666 0.9417; 0.1675 0.9174 0.9362; 0.3343 0.0017 0.1862; 0.5003 0.2520 0.1921; 0.3363 0.1597 0.4446; 0.5002 0.4156 0.4408; 0.3361 0.0022 0.6830; 0.5010 0.2507 0.6915; 0.3338 0.1671 0.9395; 0.5012 0.4173 0.9427; 0.3312 0.4979 0.1908; 0.3316 0.6620 0.4429; 0.4938 0.9255 0.4462; 0.3338 0.4982 0.6918; 0.5005 0.7499 0.6850; 0.3337 0.6663 0.9384; 0.4997 0.9171 0.9362; 0.6668 0.0029 0.1914; 0.8332 0.2519 0.1912; 0.6676 0.1680 0.4413; 0.8335 0.4173 0.4414; 0.6677 0.0009 0.6911; 0.8331 0.2510 0.6919; 0.6667 0.1669 0.9417; 0.8324 0.4174 0.9422; 0.6693 0.5082 0.1951; 0.8268 0.7438 0.1948; 0.6689 0.6664 0.4334; 0.8306 0.9166 0.4402; 0.6666 0.5006 0.6893; 0.8333 0.7499 0.6891; 0.6669 0.6665 0.9367; 0.8322 0.9152 0.9422", "C": "0.1752 0.9208 0.4454; 0.5078 0.7470 0.1970"}}, "run_times": ["one phase's search with PET-MAD, and its r²SCAN+rVV10 relaxations in our DFT code, 2 runs (96 atoms): 488 to 1,108 s each on 8 vCPUs (Intel Xeon).", "r²SCAN+rVV10 relaxations and responses to fields and strains, for 1 phase, in our DFT code (96 atoms): 599 s on 16 vCPUs (AMD EPYC).", "the phases relaxed again in r²SCAN, in our DFT code, with steps from PET-MAD (96 atoms): 80 s on 8 vCPUs (Intel Xeon).", "r²SCAN relaxations and responses to fields and strains, for 1 phase, in our DFT code (96 atoms): 312 s on 16 vCPUs (AMD EPYC).", "the phases relaxed again in PBEsol, in our DFT code, with steps from PET-MAD (96 atoms): 40 s on 8 vCPUs (Intel Xeon).", "PBEsol relaxations and responses to fields and strains, for 1 phase, in our DFT code (96 atoms): 304 s on 16 vCPUs (AMD EPYC).", "the phases relaxed again in LDA, in our DFT code, with steps from PET-MAD (96 atoms): 28 s on 8 vCPUs (Intel Xeon).", "LDA relaxations and responses to fields and strains, for 1 phase, in our DFT code (96 atoms): 570 s on 16 vCPUs (Intel Xeon).", "HSE06 relaxations and responses to fields and strains, for 1 phase, in our DFT code (96 atoms): 5,127 s on 16 vCPUs (Intel Xeon)."]}